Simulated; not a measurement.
{"series": "Al0.75Sc0.25N with n B on cation sites, in a cell of 48 formula units, as a film at -2% strain", "what_changes": "the number n", "about": "These values are gathered from the members' own records, and the series may have further members that aren't given here. A pair of members is compared in the methods that have both. The methods disagree on it if two put it in opposite orders, each by more than any stated margin, and it's otherwise too close to tell if one is within that margin. Signs are counted likewise. A percentage is null where the mean size is within the margin. Agreement between methods doesn't show that they're right.", "quantities": [{"quantity": "the wurtzite phase's gap, in eV", "methods_and_checks": ["DFT, from structures that the learned potential PET-MAD proposed. Each semilocal functional has its own relaxations, and any other method is a single point on those of r²SCAN+rVV10. A film is a bulk cell, strained from its own composition's stress-free wurtzite phase. The gap counts a defect's level. The nearest checks against measurements follow. The HSE06 gap, against AlScN, AlBN, AlYN and ZnMgO films: 12% off on 13 values (mark 10%); the changes are 39% off; 7 of 8 go the right way. This missed our marks."], "members": [{"member": "n = 0 (Al36Sc12N48)", "r²SCAN+rVV10": 4.08, "r²SCAN": 4.11, "PBEsol": 3.65, "LDA": 3.63, "HSE06": 4.99}, {"member": "n = 4 (Al32Sc12B4N48)", "r²SCAN+rVV10": 2.75, "r²SCAN": 2.76, "PBEsol": 2.38, "LDA": 2.36, "HSE06": 3.56}], "agreement": {"margin": 0.03, "all methods": {"on_each_member's_sign": {"agree": 2, "disagree": 0}, "on_each_pair's_order": {"agree": 1, "disagree": 0}}, "r²SCAN against r²SCAN+rVV10": {"on_each_member's_sign": {"agree": 2, "disagree": 0}, "on_each_pair's_order": {"agree": 1, "disagree": 0}, "mean_difference": 0.02, "mean_absolute_difference_as_percent_of_the_mean_size": 0.6, "mean_absolute_difference_in_changes_between_members_as_percent_of_their_mean_size": 1.5}, "PBEsol against r²SCAN+rVV10": {"on_each_member's_sign": {"agree": 2, "disagree": 0}, "on_each_pair's_order": {"agree": 1, "disagree": 0}, "mean_difference": -0.4, "mean_absolute_difference_as_percent_of_the_mean_size": 11.7, "mean_absolute_difference_in_changes_between_members_as_percent_of_their_mean_size": 4.5}, "LDA against r²SCAN+rVV10": {"on_each_member's_sign": {"agree": 2, "disagree": 0}, "on_each_pair's_order": {"agree": 1, "disagree": 0}, "mean_difference": -0.42, "mean_absolute_difference_as_percent_of_the_mean_size": 12.3, "mean_absolute_difference_in_changes_between_members_as_percent_of_their_mean_size": 4.5}, "HSE06 against r²SCAN+rVV10": {"on_each_member's_sign": {"agree": 2, "disagree": 0}, "on_each_pair's_order": {"agree": 1, "disagree": 0}, "mean_difference": 0.86, "mean_absolute_difference_as_percent_of_the_mean_size": 25.2, "mean_absolute_difference_in_changes_between_members_as_percent_of_their_mean_size": 7.5}}}, {"quantity": "the barrier to uniform reversal by the layered hexagonal structure, in meV per formula unit", "methods_and_checks": ["DFT, from structures that the learned potential PET-MAD proposed. Each semilocal functional has its own relaxations, and any other method is a single point on those of r²SCAN+rVV10. A film is a bulk cell, strained from its own composition's stress-free wurtzite phase. A barrier is its top over the starting state, so it leaves out the larger climb from any lower structure on the way. Barriers have no measured values. The nearest checks against measurements follow, for r²SCAN+rVV10. The steepest slope of a uniform reversal's energy against its polarisation, in stress-free cells, against alloy films' coercive fields: 4.0 times as large on 9 values (mark 50%). This missed our marks. In clamped AlScN it's 6 times. Films switch by nuclei and moving walls. That slope's relative changes, against those of coercive fields: the changes are 39% off; 12 of 14 go the right way. This met our marks."], "members": [{"member": "n = 0 (Al36Sc12N48)", "r²SCAN+rVV10": 438.7, "r²SCAN": 445.5, "PBEsol": 392.8, "LDA": 394.9, "HSE06": 434.1}, {"member": "n = 4 (Al32Sc12B4N48)", "r²SCAN+rVV10": 298.5, "r²SCAN": 304.6, "PBEsol": 260.5, "LDA": 261.7, "HSE06": 296.2}], "agreement": {"margin": 2.0, "all methods": {"on_each_member's_sign": {"agree": 2, "disagree": 0}, "on_each_pair's_order": {"agree": 1, "disagree": 0}}, "r²SCAN against r²SCAN+rVV10": {"on_each_member's_sign": {"agree": 2, "disagree": 0}, "on_each_pair's_order": {"agree": 1, "disagree": 0}, "mean_difference": 6.45, "mean_absolute_difference_as_percent_of_the_mean_size": 1.7, "mean_absolute_difference_in_changes_between_members_as_percent_of_their_mean_size": 0.5}, "PBEsol against r²SCAN+rVV10": {"on_each_member's_sign": {"agree": 2, "disagree": 0}, "on_each_pair's_order": {"agree": 1, "disagree": 0}, "mean_difference": -41.9, "mean_absolute_difference_as_percent_of_the_mean_size": 11.4, "mean_absolute_difference_in_changes_between_members_as_percent_of_their_mean_size": 5.6}, "LDA against r²SCAN+rVV10": {"on_each_member's_sign": {"agree": 2, "disagree": 0}, "on_each_pair's_order": {"agree": 1, "disagree": 0}, "mean_difference": -40.3, "mean_absolute_difference_as_percent_of_the_mean_size": 10.9, "mean_absolute_difference_in_changes_between_members_as_percent_of_their_mean_size": 5.0}, "HSE06 against r²SCAN+rVV10": {"on_each_member's_sign": {"agree": 2, "disagree": 0}, "on_each_pair's_order": {"agree": 1, "disagree": 0}, "mean_difference": -3.45, "mean_absolute_difference_as_percent_of_the_mean_size": 0.9, "mean_absolute_difference_in_changes_between_members_as_percent_of_their_mean_size": 1.6}}}, {"quantity": "the barrier on the lowest free path found, in meV per formula unit", "methods_and_checks": ["DFT, from structures that the learned potential PET-MAD proposed. Each semilocal functional has its own relaxations, and any other method is a single point on those of r²SCAN+rVV10. A film is a bulk cell, strained from its own composition's stress-free wurtzite phase. A barrier is its top over the starting state, so it leaves out the larger climb from any lower structure on the way. On a free path the rows of atoms needn't reverse in step, so its barrier depends on the cell's size. The main method is r²SCAN+rVV10. The other methods have only the saddle that is highest in the main one. Barriers have no measured values. The nearest checks against measurements follow, for r²SCAN+rVV10. The steepest slope of a uniform reversal's energy against its polarisation, in stress-free cells, against alloy films' coercive fields: 4.0 times as large on 9 values (mark 50%). This missed our marks. In clamped AlScN it's 6 times. Films switch by nuclei and moving walls. That slope's relative changes, against those of coercive fields: the changes are 39% off; 12 of 14 go the right way. This met our marks."], "members": [{"member": "n = 0 (Al36Sc12N48)", "r²SCAN+rVV10": 87.3, "r²SCAN": 83.2, "PBEsol": 83.4, "LDA": 87.2, "HSE06": 82.2}, {"member": "n = 4 (Al32Sc12B4N48)", "r²SCAN+rVV10": 57.0, "r²SCAN": 56.3, "PBEsol": 48.8, "LDA": 48.4, "HSE06": 51.4}], "agreement": {"margin": 2.0, "all methods": {"on_each_member's_sign": {"agree": 2, "disagree": 0}, "on_each_pair's_order": {"agree": 1, "disagree": 0}}, "r²SCAN against r²SCAN+rVV10": {"on_each_member's_sign": {"agree": 2, "disagree": 0}, "on_each_pair's_order": {"agree": 1, "disagree": 0}, "mean_difference": -2.4, "mean_absolute_difference_as_percent_of_the_mean_size": 3.3, "mean_absolute_difference_in_changes_between_members_as_percent_of_their_mean_size": 11.2}, "PBEsol against r²SCAN+rVV10": {"on_each_member's_sign": {"agree": 2, "disagree": 0}, "on_each_pair's_order": {"agree": 1, "disagree": 0}, "mean_difference": -6.05, "mean_absolute_difference_as_percent_of_the_mean_size": 8.4, "mean_absolute_difference_in_changes_between_members_as_percent_of_their_mean_size": 14.2}, "LDA against r²SCAN+rVV10": {"on_each_member's_sign": {"agree": 2, "disagree": 0}, "on_each_pair's_order": {"agree": 1, "disagree": 0}, "mean_difference": -4.35, "mean_absolute_difference_as_percent_of_the_mean_size": 6.0, "mean_absolute_difference_in_changes_between_members_as_percent_of_their_mean_size": 28.1}, "HSE06 against r²SCAN+rVV10": {"on_each_member's_sign": {"agree": 2, "disagree": 0}, "on_each_pair's_order": {"agree": 1, "disagree": 0}, "mean_difference": -5.35, "mean_absolute_difference_as_percent_of_the_mean_size": 7.4, "mean_absolute_difference_in_changes_between_members_as_percent_of_their_mean_size": 1.7}}}, {"quantity": "the polarisation that reverses by the layered hexagonal structure, in μC/cm²", "methods_and_checks": ["DFT, from structures that the learned potential PET-MAD proposed. Each semilocal functional has its own relaxations, and any other method is a single point on those of r²SCAN+rVV10. A film is a bulk cell, strained from its own composition's stress-free wurtzite phase. The nearest checks against measurements follow, for r²SCAN+rVV10. The polarisation, against the remanent one of AlScN, AlBN, AlYN, AlGdN, GaScN and ZnMgO films: 7% off on 15 values (mark 10%); the changes are 37% off; 6 of 6 go the right way. This met our marks."], "members": [{"member": "n = 0 (Al36Sc12N48)", "r²SCAN+rVV10": 128.8, "r²SCAN": 128.7, "PBEsol": 127.9, "LDA": 129.6}, {"member": "n = 4 (Al32Sc12B4N48)", "r²SCAN+rVV10": 129.8, "r²SCAN": 129.7, "PBEsol": 130.2, "LDA": 131.8}], "agreement": {"margin": 0.3, "all methods": {"on_each_member's_sign": {"agree": 2, "disagree": 0}, "on_each_pair's_order": {"agree": 1, "disagree": 0}}, "r²SCAN against r²SCAN+rVV10": {"on_each_member's_sign": {"agree": 2, "disagree": 0}, "on_each_pair's_order": {"agree": 1, "disagree": 0}, "mean_difference": -0.1, "mean_absolute_difference_as_percent_of_the_mean_size": 0.1, "mean_absolute_difference_in_changes_between_members_as_percent_of_their_mean_size": 0.0}, "PBEsol against r²SCAN+rVV10": {"on_each_member's_sign": {"agree": 2, "disagree": 0}, "on_each_pair's_order": {"agree": 1, "disagree": 0}, "mean_difference": -0.25, "mean_absolute_difference_as_percent_of_the_mean_size": 0.5, "mean_absolute_difference_in_changes_between_members_as_percent_of_their_mean_size": 130.0}, "LDA against r²SCAN+rVV10": {"on_each_member's_sign": {"agree": 2, "disagree": 0}, "on_each_pair's_order": {"agree": 1, "disagree": 0}, "mean_difference": 1.4, "mean_absolute_difference_as_percent_of_the_mean_size": 1.1, "mean_absolute_difference_in_changes_between_members_as_percent_of_their_mean_size": 120.0}}}]}